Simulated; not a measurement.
{"formula": "LiYbSb", "space_group": "Pnma", "property": "band gap", "method": {"name": "HSE06, without phonons or spin–orbit coupling, but for the values that name the coupling", "program": "dft", "known_error": "In our tests on two compounds of divalent ytterbium, HSE06's gap without spin–orbit coupling was 0.3 and 0.85 eV narrower than the measured one."}, "notes": ["The change that spin–orbit coupling makes to the gap is from HSE06 made self-consistent with it.", "HSE06 puts ytterbium's filled 4f levels too high, so a gap that starts from them is too narrow, and far too narrow with the coupling.", "The remaining notes are on the crystal's structure and ground state.", "r²SCAN binds trivalent Yb too weakly, by about 0.6 eV for each Yb atom beyond its usual error, and divalent YbCl₂ by 0.4, in our tests against measurement."], "caution": "Some of these results are doubtful; see the notes after them.", "values": {"band_gap_eV": 0.5, "gap_type": "direct", "valence_top_at": "Γ", "conduction_bottom_at": "Γ", "least_direct_gap_eV": 0.5, "band_gap_with_spin_orbit_eV": 0.33, "least_direct_gap_with_spin_orbit_eV": 0.33}, "structure": {"cell": {"a": 7.495, "b": 4.609, "c": 8.221}, "sites": [["Li", "4c", 0.1583, 0.25, 0.0741], ["Yb", "4c", 0.009, 0.25, 0.7072], ["Sb", "4c", 0.267, 0.25, 0.4033]], "relaxed_in": "r²SCAN", "starting_structure": "a calculated one from the Materials Project"}, "ground_state": {"method": "r²SCAN", "program": "dft", "energy_above_hull_meV_per_atom": 0, "band_gap_eV": 0.0, "band_gap_with_spin_orbit_eV": 0.0, "magnetic_order": "none"}, "notes_on_the_results": {"notes": ["The structure was relaxed as a metal's, since r²SCAN leaves it no gap.", "In so narrow a gap the coupling may have inverted the bands, which this calculation doesn't check.", "The remaining notes are on the crystal's structure and ground state.", "r²SCAN puts ytterbium's filled 4f states too high, which often closes a gap. In that functional the crystal's electrons nearly fill whole bands, so the real one may well be a semiconductor.", "Spin–orbit coupling takes the ground state's density of states at the Fermi level from 0.26 to 5.15 per eV per atom. So large a change may come from a sharp peak, and is then unreliable."]}, "run_times": {"this_property": ["HSE06 single point with band energies, 6 runs (12 atoms): from 76 s (16 k-points, bands at 4 k-points) to 4.9 min (54 k-points, bands at 12 k-points) on 16 vCPUs (AMD EPYC), summing to 16 min.", "HSE06+SOC single point with band energies, 3 runs (12 atoms, 45 k-points): from 6.5 min (bands at 1 k-point) to 14 min (bands at 7 k-points) on 32 vCPUs (AMD EPYC), summing to 34 min.", "Together these used 22 vCPU-hours."]}}